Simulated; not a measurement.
{"formula": "Zn4SeS3", "space_group": "P-43m", "property": "point defect", "of": {"defect": "N on S's site"}, "method": {"name": "r²SCAN supercell at one k-point, searched from several starting structures in PBEsol, corrected for its size, and set against HSE06's band edges", "program": "VASP 6.6.1, with our DFT code for the band edges and the permittivity, and pydefect 0.10.1 for the correction", "known_error": "Twenty-four acceptors' levels were 0.26 eV from measured ones on average, and mostly too deep; formation energies were 0.5 eV off for Schottky and Frenkel pairs, nearly all in halides, and a like calculation of neutral oxygen vacancies was 0.8 eV off."}, "notes": ["N₂ is taken as no richer than at 1000 K and 1 bar, and all else is at 0 K.", "The remaining notes are on the crystal's structure and ground state.", "The gap in r²SCAN is typically 20 to 30% too narrow, by our tests."], "caution": "Some of these results are doubtful; see the notes after them.", "values": {"host_band_gap_eV": 3.03, "stable_charges": [0, -1], "transition_levels": [{"charges": "0/-1", "above_valence_band_eV": 0.3, "below_conduction_band_eV": 2.73}], "formation_energy_with_fermi_level_at_valence_band_top_eV": {"+2": 3.15, "+1": 3.03, "0": 2.78, "-1": 3.08}, "formation_energy_with_fermi_level_in_mid_gap_eV": 1.56, "growth_for_these_energies": {"favours_the_defect": "most", "chemical_potentials_from_elements_at_0_K_eV": {"N": -1.03, "S": -1.96}, "in_equilibrium_with": ["the phases into which the crystal would decompose, in its place", "N₂ gas at 1000 K and 1 bar", "elemental Zn", "solid ZnSe from the Materials Project"]}, "unpaired_electrons": {"0": 1, "-1": 0}}, "structure": {"cell": {"a": 5.459}, "sites": [["Zn", "4e", 0.2563, 0.2563, 0.2563], ["Se", "1a", 0, 0, 0], ["S", "3c", 0, 0.5, 0.5]], "relaxed_in": "r²SCAN", "starting_structure": "an ordered model of a disordered alloy, made by putting other elements into a structure from the Materials Project or the Crystallography Open Database and relaxing it with the learned potential PET-OMat"}, "ground_state": {"method": "r²SCAN", "program": "our DFT code", "energy_above_hull_meV_per_atom": 8, "magnetic_order": "none"}, "notes_on_the_results": {"notes": ["Charges from +3 to −1 were calculated, in a supercell of 48 atoms whose images lie 9.5 Å apart. There, at one mean-value k-point, away from Γ, VASP relaxed 20 defect structures with PBEsol, and then, with r²SCAN, the best at each charge that the defect held. A relaxation stops, often at its first step in the second functional, once it is predicted to gain under 4 meV more in the first or 8 meV in the second, and that gain is counted. One that runs out of steps may have up to 50 meV left. The size correction (after Kumagai and Oba) uses a static permittivity of 8.8.", "Aligned by the mean electrostatic potential, HSE06's valence-band top lies 0.42 eV below r²SCAN's, and its conduction-band bottom 0.20 eV above r²SCAN's, whose gap is 2.41 eV with the supercell's settings. Unless it is said below, a deep level stays put while those edges move, so its depth changes by that edge's shift.", "With r²SCAN, VASP also ran the states that are stable or nearly so in a larger supercell, of 96 atoms whose images lie 13.4 Å apart, but at a charge of 0, a carrier that was held in the first cell didn't stay localised there. So they all keep the first cell's energies, of which that state's is less sure than usual.", "No positive state was found to be stable in the gap (though the crossing (+1/0) lies only 0.25 eV inside the valence band).", "At a charge of −1, it has 4 Zn at 1.96 Å, where S had 4 Zn at 2.34 Å. At a charge of 0, with one unpaired electron and 30% of the atoms' spin on one N, it has 4 Zn at 1.99 Å, where S had 4 Zn at 2.34 Å.", "At a charge of +1 it or the atoms near it can rearrange, but the best such structure that was found misses being stable by 0.25 eV where it comes nearest: it has 3 Zn at 2.02 Å and 1 Se at 2.01 Å, where S had 4 Zn at 2.34 Å, and lies 1.1 Å off the site, and one Se atom has moved 0.9 Å towards the defect's site.", "These energies put the crystal 8 meV per atom above its competing phases of other formulas, which is within the functional's error, so it is taken as level with them, which narrows the chemical potentials' range or fixes them.", "The following capture's numbers are only for information, and aren't settled, since a carrier didn't stay localised in the larger supercell. At a charge of 0 the defect can capture an electron from the conduction-band bottom, which frees 2.73 eV. The atoms then move, by 1.5 amu^½ Å in mass-weighted distance, and give 0.19 eV to phonons, so the emission peaks at 2.54 eV. Of that relaxation, 0.11 eV is the correction for the cell's size, mostly for the ions' polarisation beyond it. The motion and its forces are only those within the cell. They relax too little within the cell for the phonons' energy to be told from noise, but by a classical estimate the band is 0.23 eV wide at half its height at 300 K. As it came, that energy is 28 meV, for a Huang–Rhys factor of 6.6, which is only for information. The two states' parabolas cross 8.6 eV up, which is the classical barrier to capture without light. Any error in HSE06's gap passes into these energies.", "These numbers aren't settled, and are only for information. With the Fermi level at the valence-band top, the formation energy came out at 3.83 eV at a charge of +3.", "The depth of the level (0/−1) is nearly all the valence-band top's move to HSE06's and the size correction, so it may in truth be shallow. Only the nearest neighbours are listed, so longer bonds may be left out. HSE06 often makes so wide a gap too narrow, by a few tenths of an eV or, in the widest, by over 2 eV, so levels may lie further from one edge or both than is given, and one just inside the true gap may be missed. The edges' error also passes into the formation energies of charged states, and of those with a shallow or localised carrier."]}, "run_times": {"this_property": ["Our DFT code, r²SCAN single point (8 atoms, 54 k-points): 4 s on 4 vCPUs (AMD EPYC).", "Our DFT code, HSE06 single point with band energies (8 atoms, 54 k-points, bands at 1 k-point): 17 s on 16 vCPUs (AMD EPYC).", "Our DFT code, r²SCAN single point with band energies (8 atoms, 108 k-points, bands at 4 k-points): 7 s on 4 vCPUs (AMD EPYC).", "Our DFT code, r²SCAN DFPT Γ-point phonons, permittivity and Born charges with their ground state (8 atoms, 5×5×5 k-mesh, 5×5×5 k-mesh for the density and further k-points of its own for the field's response): 19 s on 16 vCPUs (AMD EPYC).", "pydefect, finite-size charge corrections, 28 runs: 1 to 4 s each on 4 vCPUs (AMD EPYC), summing to 66 s.", "Its runs, timed or not, include those on the perfect crystal, and any on an element, but not those behind its hull of competing phases."]}}